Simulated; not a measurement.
{"formula": "Mg3MnNi2", "space_group": "Fd-3m", "property": "Raman spectrum", "method": {"name": "harmonic modes at Γ, from force constants by displacements in r²SCAN", "program": "The DFT code, with our own scripts for the modes and their symmetries", "known_error": "In our tests on 8 metals, half of 23 measured Raman lines were met within 2.1%, but three were 13 to 15% off."}, "notes": ["The lines' areas aren't calculated.", "Scattering by magnons is left out.", "The k-points can move a metal's low modes far: in our tests a denser mesh raised one by half in one metal, and made a large imaginary one real in another.", "The remaining notes are on the crystal's structure and ground state.", "r²SCAN can give a metal moments that are too large, or that the real one lacks, and can choose the wrong order."], "caution": "Some of these results are doubtful; see the notes after them.", "values": {"lines_allowed_by_symmetry": 9, "strongest_line_cm-1": null, "strongest_line_percent_of_area": null, "strongest_line_efficiency_1e-9_per_cm_per_sr": null, "total_efficiency_1e-9_per_cm_per_sr": null, "lines": [{"frequency_cm-1": 139, "symmetry": "T2g", "kinetic_energy_and_motion": "Ni 97%"}, {"frequency_cm-1": 173, "symmetry": "Eg", "kinetic_energy_and_motion": "Mg 56%, Ni 44%"}, {"frequency_cm-1": 188, "symmetry": "T2g", "kinetic_energy_and_motion": "Ni 99%"}, {"frequency_cm-1": 195, "symmetry": "T2g", "kinetic_energy_and_motion": "Mg 98%"}, {"frequency_cm-1": 200, "symmetry": "Eg", "kinetic_energy_and_motion": "Ni 56%, Mg 44%"}, {"frequency_cm-1": 202, "symmetry": "A1g", "kinetic_energy_and_motion": "Ni 99%"}, {"frequency_cm-1": 235, "symmetry": "A1g", "kinetic_energy_and_motion": "Mg 99%"}, {"frequency_cm-1": 256, "symmetry": "T2g", "kinetic_energy_and_motion": "Mg 99%"}, {"frequency_cm-1": 291, "symmetry": "T2g", "kinetic_energy_and_motion": "Mg 99%"}], "optical_modes_by_where_symmetry_allows_them": {"Raman": "2A1g + 2Eg + 5T2g", "infrared": "6T1u", "neither Raman nor infrared": "3A2u + 3Eu + 3T1g + 4T2u"}}, "structure": {"origin_choice": 2, "cell": {"a": 11.458}, "sites": [["Mg", "48f", 0.4255, 0.125, 0.125], ["Mn", "16c", 0, 0, 0], ["Ni", "32e", 0.2048, 0.2048, 0.2048]], "relaxed_in": "r²SCAN", "starting_structure": "a calculated one from the Materials Project"}, "ground_state": {"method": "r²SCAN", "program": "dft", "energy_above_hull_meV_per_atom": 0, "magnetic_order": "ferromagnetic", "kind_of_order_is_decided_in_this_method": false}, "notes_on_the_results": {"notes": ["In r²SCAN the crystal has no gap, so any laser would be in resonance.", "A separate calculation of its harmonic spectrum, by frozen waves, found no imaginary mode at its own wavevectors.", "The remaining notes are on the crystal's structure and ground state.", "The magnetic order is undecided, since the lowest states are too close to rank with confidence."]}, "run_times": {"this_property": ["r²SCAN finite-difference Γ-point phonons with their ground state (24 atoms, 6×6×6 k-mesh, spin-polarised): 18 min on 16 vCPUs (AMD EPYC)."]}}